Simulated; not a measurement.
{"formula": "Cu2SiS3", "space_group": "Cc", "property": "infrared spectrum", "method": {"name": "r²SCAN, from the harmonic vibrations at Γ and the Born charges", "program": "dft", "known_error": "In our tests of r²SCAN on 200 measured infrared and Raman lines of 41 crystals, half of the frequencies were within 1.6% and nine in ten within 7%, soft ones worst, but no intensity was compared with a measurement."}, "notes": ["By symmetry, the optical modes are 16A′ + 17A″, seen in both Raman and infrared spectra.", "Only a few kinds of bond are examined in naming a mode's motion, so it may also stretch others.", "The lines are at their harmonic, transverse frequencies. Stability away from Γ wasn't calculated. Intensities are areas, averaged over directions and for a mole of the formula as it's written. A relative one has the largest as 100. Brackets give the direction of the field that is absorbed. Only the main shares of the kinetic energy are given.", "The remaining notes are on the crystal's structure and ground state.", "A crystal with this formula and space group has been made, but this one began from another, predicted structure, and needn't have the same arrangement of atoms.", "r²SCAN puts Cu's and Ag's filled d levels too high, so such a compound's gap is typically 0.6 to 1.1 eV too narrow, and can close."], "caution": "Some of these results are doubtful; see the notes after them.", "values": {"infrared_active_lines": 33, "strongest_line_cm-1": 339, "its_intensity_km_per_mol": 460, "total_intensity_km_per_mol": 1781, "highest_polar_longitudinal_frequency_cm-1": 578, "lines": [{"frequency_cm-1": 67, "symmetry": "A″ (∥ b)", "relative_intensity": 0, "raman_active": true, "kinetic_energy": "Cu 76%, S 21%"}, {"frequency_cm-1": 68, "symmetry": "A′ (⊥ b)", "relative_intensity": 0, "raman_active": true, "kinetic_energy": "Cu 80%, S 18%"}, {"frequency_cm-1": 74, "symmetry": "A″ (∥ b)", "relative_intensity": 0, "raman_active": true, "kinetic_energy": "Cu 84%, S 16%"}, {"frequency_cm-1": 82, "symmetry": "A′ (⊥ b)", "relative_intensity": 0, "raman_active": true, "kinetic_energy": "Cu 80%, S 19%"}, {"frequency_cm-1": 90, "symmetry": "A″ (∥ b)", "relative_intensity": 0, "raman_active": true, "kinetic_energy": "Cu 90%"}, {"frequency_cm-1": 96, "symmetry": "A′ (⊥ b)", "relative_intensity": 0, "raman_active": true, "kinetic_energy": "Cu 88%"}, {"frequency_cm-1": 113, "symmetry": "A′ (⊥ b)", "relative_intensity": 0, "raman_active": true, "kinetic_energy": "Cu 73%, S 17%"}, {"frequency_cm-1": 115, "symmetry": "A″ (∥ b)", "relative_intensity": 0, "raman_active": true, "kinetic_energy": "Cu 78%, S 15%"}, {"frequency_cm-1": 131, "symmetry": "A″ (∥ b)", "relative_intensity": 0, "raman_active": true, "kinetic_energy": "Cu 73%, S 15%"}, {"frequency_cm-1": 140, "symmetry": "A′ (⊥ b)", "relative_intensity": 0, "raman_active": true, "kinetic_energy": "Cu 34%, S 33%, Si 33%"}, {"frequency_cm-1": 166, "symmetry": "A′ (⊥ b)", "relative_intensity": 3, "raman_active": true, "kinetic_energy": "Cu 53%, S 34%"}, {"frequency_cm-1": 169, "symmetry": "A″ (∥ b)", "relative_intensity": 2, "raman_active": true, "kinetic_energy": "Cu 57%, S 30%"}, {"frequency_cm-1": 198, "symmetry": "A″ (∥ b)", "relative_intensity": 0, "raman_active": true, "kinetic_energy": "Cu 37%, S 37%, Si 26%"}, {"frequency_cm-1": 201, "symmetry": "A′ (⊥ b)", "relative_intensity": 0, "raman_active": true, "kinetic_energy": "S 47%, Cu 27%, Si 26%"}, {"frequency_cm-1": 239, "symmetry": "A″ (∥ b)", "relative_intensity": 0, "raman_active": true, "kinetic_energy": "S 74%, Si 15%"}, {"frequency_cm-1": 249, "symmetry": "A′ (⊥ b)", "relative_intensity": 0, "raman_active": true, "kinetic_energy": "S 86%"}, {"frequency_cm-1": 266, "symmetry": "A″ (∥ b)", "relative_intensity": 0, "raman_active": true, "kinetic_energy": "S 89%"}, {"frequency_cm-1": 280, "symmetry": "A″ (∥ b)", "relative_intensity": 0, "raman_active": true, "kinetic_energy": "S 80%"}, {"frequency_cm-1": 282, "symmetry": "A′ (⊥ b)", "relative_intensity": 22, "raman_active": true, "kinetic_energy": "S 75%, Cu 20%"}, {"frequency_cm-1": 285, "symmetry": "A′ (⊥ b)", "relative_intensity": 3, "raman_active": true, "kinetic_energy": "S 91%"}, {"frequency_cm-1": 297, "symmetry": "A′ (⊥ b)", "relative_intensity": 4, "raman_active": true, "kinetic_energy": "S 81%, Cu 16%"}, {"frequency_cm-1": 307, "symmetry": "A″ (∥ b)", "relative_intensity": 2, "raman_active": true, "kinetic_energy": "S 84%"}, {"frequency_cm-1": 308, "symmetry": "A′ (⊥ b)", "relative_intensity": 8, "raman_active": true, "kinetic_energy": "S 85%"}, {"frequency_cm-1": 312, "symmetry": "A″ (∥ b)", "relative_intensity": 5, "raman_active": true, "kinetic_energy": "S 88%"}, {"frequency_cm-1": 339, "symmetry": "A″ (∥ b)", "relative_intensity": 3, "raman_active": true, "kinetic_energy": "S 84%, Si 15%", "motion": "stretches Si–S"}, {"frequency_cm-1": 339, "symmetry": "A′ (⊥ b)", "relative_intensity": 100, "raman_active": true, "kinetic_energy": "S 61%, Si 39%", "motion": "stretches Si–S"}, {"frequency_cm-1": 349, "symmetry": "A″ (∥ b)", "relative_intensity": 0, "raman_active": true, "kinetic_energy": "S 95%"}, {"frequency_cm-1": 365, "symmetry": "A′ (⊥ b)", "relative_intensity": 27, "raman_active": true, "kinetic_energy": "S 86%", "motion": "stretches Si–S"}, {"frequency_cm-1": 404, "symmetry": "A″ (∥ b)", "relative_intensity": 4, "raman_active": true, "kinetic_energy": "Si 69%, S 31%", "motion": "stretches Si–S"}, {"frequency_cm-1": 464, "symmetry": "A″ (∥ b)", "relative_intensity": 24, "raman_active": true, "kinetic_energy": "S 56%, Si 44%", "motion": "stretches Si–S"}, {"frequency_cm-1": 500, "symmetry": "A′ (⊥ b)", "relative_intensity": 44, "raman_active": true, "kinetic_energy": "Si 56%, S 44%", "motion": "stretches Si–S"}, {"frequency_cm-1": 554, "symmetry": "A″ (∥ b)", "relative_intensity": 92, "raman_active": true, "kinetic_energy": "Si 62%, S 38%", "motion": "stretches Si–S"}, {"frequency_cm-1": 555, "symmetry": "A′ (⊥ b)", "relative_intensity": 41, "raman_active": true, "kinetic_energy": "Si 63%, S 37%", "motion": "stretches Si–S"}]}, "structure": {"cell": {"a": 10.975, "b": 6.319, "c": 7.01, "beta": 120.54}, "sites": [["Cu", "4a", 0, 0.0807, 0], ["Cu", "4a", 0.1671, 0.4139, 0.5263], ["Si", "4a", 0.3163, 0.0831, 0.9914], ["S", "4a", 0.1274, 0.0865, 0.3744], ["S", "4a", 0.2924, 0.4044, 0.9005], ["S", "4a", 0.4456, 0.0746, 0.3682]], "relaxed_in": "r²SCAN", "starting_structure": "a calculated one from the Alexandria database"}, "ground_state": {"method": "r²SCAN", "program": "dft", "energy_above_hull_meV_per_atom": 22, "magnetic_order": "none"}, "notes_on_the_results": {"notes": ["The second strongest line, at 554 cm⁻¹, is 92% as strong as the strongest, so a small error could make them change places.", "The Born charges, as means over directions and each element's atoms, are 0.60 for Cu, 3.08 for Si and −1.43 for S. A line's dipole needn't follow from the mean Born charges, since their principal values run from −3.06 to −0.58 for S.", "The remaining notes are on the crystal's structure and ground state.", "Another structure of this formula, one from the Materials Project in space group Cc too but with its atoms arranged differently, lies 16 meV per atom below the crystal."]}, "run_times": {"this_property": ["r²SCAN DFPT Γ-point phonons, permittivity and Born charges with their ground state (12 atoms, 120 k-points, further k-points of its own for the field's response): 1.7 min on 16 vCPUs (AMD EPYC)."]}}